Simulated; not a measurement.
{"formula": "MgCoIrSn", "space_group": "F-43m", "property": "magnetic ground state among collinear orders", "method": {"name": "r²SCAN", "program": "dft", "known_error": "On metals of V to Ni other than oxides and halides in our tests, it told rightly whether a magnet has a net moment or is an antiferromagnet in 82 of 96, made strong magnets' net moments 14% too large on average, and gave moments to 13 of 22 that have no magnetic order. Its competing phases and elements may have used any of our builds. Put on one zero, their energies agreed within 0.13 meV per atom in nine of ten, but about one magnetic run in fifty ended in another state."}, "notes": ["The moments are spins alone, and a site's is that within a sphere whose radius is about 0.4 of its atom's shortest bond.", "The values with spin–orbit coupling rest on a further run, with no atom moved and the spins started along c. All the others leave it out.", "r²SCAN puts the magnetic metals Cr, Fe and Co too low in energy beside many of their compounds, so one that has been made can seem unstable, most of all where that element is among its competing phases.", "Plain r²SCAN's moments in the antiferromagnetic metals that we tested were about right where the measured ones are large, but 1 to 2 μB too high where those are about 2 μB or less. Plain r²SCAN also gives moments, small or large, to many metals that have no magnetic order."], "caution": "Some of these results are doubtful; see the notes after them.", "values": {"magnetic_order": "antiferromagnetic", "kind_of_order_is_decided_in_this_method": true, "net_moment_μB_per_formula_unit": 0.0, "site_moments_μB": {"Co": [1.45, -1.45]}, "with_spin_orbit": {"sizes_of_spin_moments_μB": {"Co": 1.45}}, "without_it_on_the_same_k_points": {"sizes_of_spin_moments_μB": {"Co": 1.45}}, "list_of_orders": [{"order": "the ground state's order (spins opposed in 2/3 of the Co–Co pairs at 4.42 Å and 1/3 at 6.25 Å)", "energy_meV_per_magnetic_atom": -84}, {"order": "spins opposed in 2/3 of the Co–Co pairs at 4.42 Å and none at 6.25 Å", "energy_meV_per_magnetic_atom": -60}, {"order": "parallel spins", "energy_meV_per_magnetic_atom": 0}, {"order": "spins opposed in half of the Co–Co pairs at 4.42 Å and all at 6.25 Å", "energy_meV_per_magnetic_atom": 27}]}, "structure": {"cell": {"a": 6.252}, "sites": [["Mg", "4a", 0, 0, 0], ["Co", "4c", 0.25, 0.25, 0.25], ["Ir", "4d", 0.75, 0.75, 0.75], ["Sn", "4b", 0.5, 0.5, 0.5]], "relaxed_in": "r²SCAN", "starting_structure": "a calculated one from the Open Quantum Materials Database"}, "ground_state": {"method": "r²SCAN", "program": "dft", "energy_above_hull_meV_per_atom": 82}, "notes_on_the_results": {"notes": ["By their coarse meshes of k-points, the list's energies can be several meV off.", "Spins are opposed in 2/3 of the Co–Co pairs at 4.42 Å and in 1/3 at 6.25 Å.", "This is the lowest state found from five collinear starts. The list's distances and energies, per Co, are from rougher runs with fewer k-points, on the structure relaxed from parallel spins. With the two compared states relaxed and with the full k-points, this state lies 94 meV per Co below parallel spins. The list leaves out the state without moments, which lies at +223.", "In its magnetic order, a distortion strains the crystal by up to 1.8%, which is averaged out in the structure that is given."]}}